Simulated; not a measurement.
{"formula": "C8H9F8N4NiP", "space_group": "C2/c", "property": "relaxed structure and formation energy", "method": {"name": "r²SCAN+rVV10", "program": "dft", "known_error": "On molecular and organic crystals with hydrogen in our tests, none with a Hubbard U, it put 14 formation energies 0.1 eV per atom below their measured enthalpies, and made volumes 5% too small, on average. Its competing phases and elements may have used any of our builds. Put on one zero, their energies agreed within 0.13 meV per atom in nine of ten, but about one magnetic run in fifty ended in another state."}, "notes": ["The hull is built from a list of measured and predicted phases of these elements, in the same method. Most of those were relaxed by a learned potential and then loosely by DFT, which in a few left the potential's cell as it was.", "In our tests the cohesive energies of 22 transition metals missed by 0.4 eV per atom on average, and a compound carries its elements' errors in proportion.", "The formation energy leaves out zero-point energy, which matters with so much hydrogen.", "An organic compound can lie far above the hull and still keep, since its bonds change only over high barriers.", "The groups are judged by their atoms' distances, and leave out bonds to metals.", "A label such as C1 counts that element's sites, in the structure's order.", "Our list of phases has no other structure of this formula, so none was compared.", "Its gap is called direct or indirect in the zone of the magnetic cell, which is twice as large as the crystal's primitive cell and folds its bands.", "Without a U, the gap in r²SCAN+rVV10 of a compound with moments on an open d shell can be several times too narrow.", "r²SCAN+rVV10 can choose the wrong magnetic order, or give one to a crystal that really has none."], "caution": "Some of these results are doubtful; see the notes after them.", "values": {"formation_energy_eV_per_atom": -0.916, "energy_above_hull_meV_per_atom": 179, "cohesive_energy_eV_per_atom": 4.7, "band_gap_eV": 2.38, "gap_is_direct": false, "least_direct_gap_eV": 2.4, "density_g_per_cm3": 2.34, "volume_Å3_per_atom": 9.22, "magnetic_order": "antiferromagnetic", "kind_of_order_is_decided_in_this_method": true, "net_moment_μB_per_formula_unit": 0.0, "covalent_groups_of_non_metals_per_formula_unit": {"C4H4N2": 2, "PF6": 1, "FH": 1}, "dimensions_of_bonding": 3, "is_polar": false, "nearest_neighbours_Å": {"C–H": 1.08, "H–F": 1.13, "C–N": 1.33, "P–F": 1.61, "Ni–F": 2.04}, "neighbours": {"Ni": "2 F at 2.04 Å and 4 N at 2.08 Å [NiF₂N₄ octahedron]", "C1, C2, C3 and C4": "1 H at 1.08 Å, 1 N at 1.33 to 1.34 Å and 1 C at 1.38 Å (N–C–C 121 to 122°)", "P": "6 F (2 at 1.61, 3 at 1.62 and 1 at 1.63 Å)", "N1 and N2": "2 C at 1.33 to 1.34 Å (117° apart) and 1 Ni at 2.08 Å", "H1": "2 F at 1.13 Å (172° apart)", "H2, H3, H4 and H5": "1 C at 1.08 Å", "F1, F2, F3 and F5": "1 P at 1.61 to 1.63 Å", "F4": "1 H at 1.13 Å and 1 Ni at 2.04 Å"}, "lowest_mixture_of_other_formulas": [{"formula": "NH4NiF3", "space_group": "I4/mcm", "share_of_atoms": 0.29, "formation_energy_eV_per_atom": -1.419, "structure_is_from": "our own calculations"}, {"formula": "PNH3F5", "space_group": "P2_1/c", "share_of_atoms": 0.287, "formation_energy_eV_per_atom": -1.989, "structure_is_from": "the Materials Project"}, {"formula": "C", "share_of_atoms": 0.258}, {"formula": "NH4F", "space_group": "P-43m", "share_of_atoms": 0.107, "formation_energy_eV_per_atom": -0.962, "structure_is_from": "our own calculations"}, {"formula": "N2", "space_group": "P4_2/mnm", "share_of_atoms": 0.043, "formation_energy_eV_per_atom": -0.047, "structure_is_from": "the Materials Project"}, {"formula": "PN2H", "space_group": "P2_12_12_1", "share_of_atoms": 0.014, "formation_energy_eV_per_atom": -0.521, "structure_is_from": "the Materials Project"}], "energy_above_that_mixture_meV_per_atom": 179}, "structure": {"cell": {"a": 9.93, "b": 9.668, "c": 12.109, "beta": 100.53}, "sites": [["Ni", "4a", 0, 0, 0], ["C", "8f", 0.1638, 0.2528, 0.0723], ["C", "8f", 0.1869, 0.1947, 0.4039], ["C", "8f", 0.2108, 0.2079, 0.5944], ["C", "8f", 0.2349, 0.1481, 0.9247], ["P", "4e", 0, 0.5523, 0.25], ["N", "8f", 0.1474, 0.1519, 0.498], ["N", "8f", 0.1485, 0.1505, 0.9971], ["H", "4e", 0, -0.0026, 0.25], ["H", "8f", 0.0941, 0.2571, 0.1311], ["H", "8f", 0.1367, 0.1508, 0.3251], ["H", "8f", 0.1788, 0.1744, 0.6705], ["H", "8f", 0.225, 0.0661, 0.8629], ["F", "4e", 0, 0.3834, 0.25], ["F", "4e", 0, 0.7197, 0.25], ["F", "8f", 0.0085, 0.4489, 0.8842], ["F", "8f", 0.0465, 0.0052, 0.1716], ["F", "8f", 0.1656, 0.4486, 0.7679]], "relaxed_in": "r²SCAN+rVV10", "before_relaxation": {"source": "a measured one from the Crystallography Open Database", "space_group": "C2/c", "cell": {"a": 9.948, "b": 9.942, "c": 12.595, "beta": 98.39}, "sites": [["Ni", "4a", 0, 0, 0], ["C", "8f", 0.1618, 0.25, 0.0716], ["C", "8f", 0.1897, 0.2046, 0.404], ["C", "8f", 0.2136, 0.1998, 0.591], ["C", "8f", 0.2433, 0.1528, 0.9249], ["P", "4e", 0, 0.5463, 0.25], ["N", "8f", 0.1522, 0.1533, 0.4949], ["N", "8f", 0.154, 0.1517, 0.9965], ["H", "4e", 0, 0.0078, 0.25], ["H", "8f", 0.1029, 0.2501, 0.1195], ["H", "8f", 0.1494, 0.1743, 0.3398], ["H", "8f", 0.1893, 0.1662, 0.6518], ["H", "8f", 0.2389, 0.0878, 0.8748], ["F", "4e", 0, 0.3827, 0.25], ["F", "4e", 0, 0.7039, 0.25], ["F", "8f", 0.0154, 0.4576, 0.8791], ["F", "8f", 0.0301, 0.0069, 0.1626], ["F", "8f", 0.1611, 0.4558, 0.764]]}}, "measured": ["Measured at 298 K: a = 9.948 Å, b = 9.942 Å, c = 12.595 Å and β = 98.39° (Inorganic Chemistry, 2011; COD 4325472). The relaxed volume is 7.3% smaller. In the measured cell, the relaxed fractional coordinates put every atom but H within 0.19 Å of its measured place, and every H within 0.32 Å. A measured place of H is often rough, above all where it was found with X-rays, which hardly see H and put it too near the atom that it is bonded to."], "notes_on_the_results": {"notes": ["DFT reaches this structure both by itself and after a learned potential has taken the relaxation's first steps. No distortion of lower symmetry was looked for, except any that an order of spins or orbitals brings, so the crystal may be unstable against one.", "Its volume ends 7% smaller than in the measured structure from which it began.", "The formation energy is relative to ferromagnetic fcc Ni, graphite, black P (measured enthalpies usually start from red P or else from white P, which lies higher), N₂ molecules, H₂ molecules and F₂ molecules.", "The NH₄F in the mixture lies 11 meV per atom below a measured form, which is in space group P6_3mc (COD 2107259)."]}, "run_times": {"relaxation_and_ground_state": ["The learned potential PET-OMat, first guess at the structure, which DFT may not use (62 atoms): 23 s on 4 vCPUs (AMD EPYC).", "r²SCAN+rVV10 single point, 11 runs: from 10 s (62 atoms, 18 k-points, light settings) to 30 s (124 atoms, 15 k-points, spin-polarised, light settings) on 16 vCPUs (AMD EPYC), summing to 3.1 min.", "r²SCAN+rVV10 relaxation, 5 runs (spin-polarised): from 18 s (62 atoms, 18 k-points, 2 steps) to 51 s (124 atoms, 36 k-points, 2 steps) on 16 vCPUs (AMD EPYC), summing to 3.0 min.", "r²SCAN+rVV10 single point with band energies, 2 runs (124 atoms, 36 k-points, spin-polarised): 1.9 min (bands at 39 k-points) and 2.5 min (bands at 56 k-points) on 16 vCPUs (AMD EPYC).", "Together these used 2.8 vCPU-hours."]}}